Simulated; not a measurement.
{"formula": "Cd2P2Se6", "space_group": "R-3", "property": "band gap", "method": {"name": "HSE06, without phonons or spin–orbit coupling, but for the values that name the coupling", "program": "dft", "known_error": "In our tests on 150 semiconductors to which it gave 1 to 4 eV, HSE06 missed the measured gap by 0.3 eV on average, and was up to about 1 eV too narrow in ionic ones."}, "notes": ["HSE06's band edges were sought on its k-mesh, at points where the ground state's bands lie at or near their edges, and where its own levels pointed to a narrower gap. So a place that symmetry doesn't fix is usually taken from those bands, and is only rough.", "Coordinates of k are in the reciprocal axes of the conventional cell."], "values": {"band_gap_eV": 2.14, "gap_type": "indirect", "valence_top_at": "near k = (0.68, −0.35, 0.1)", "conduction_bottom_at": "Γ", "least_direct_gap_eV": 2.43, "least_direct_gap_at": "Γ", "band_gap_with_spin_orbit_eV": 2.14}, "measured": ["Measured: band gap 2.29 eV.", "Measured: band gap 2.28 eV (rhombohedral)."], "structure": {"cell": {"a": 6.519, "c": 20.222}, "sites": [["Cd", "6c", 0, 0, 0.1721], ["P", "6c", 0, 0, 0.4441], ["Se", "18f", 0.013, 0.3281, 0.5875]], "relaxed_in": "r²SCAN+rVV10", "starting_structure": "a calculated one from the Materials Project"}, "ground_state": {"method": "r²SCAN+rVV10", "program": "dft", "energy_above_hull_meV_per_atom": 0, "band_gap_eV": 1.64, "magnetic_order": "none"}, "notes_on_the_results": {"notes": ["Spin–orbit coupling doesn't change the gap in r²SCAN on this structure, and so is taken not to change HSE06's."]}, "run_times": {"this_property": ["HSE06 single point with band energies (10 atoms, 50 k-points, bands at 5 k-points): 28 s on 16 vCPUs (AMD EPYC).", "r²SCAN single point (10 atoms, 50 k-points): 6 s on 4 vCPUs (Intel Xeon 6975P-C).", "r²SCAN single point (10 atoms, 196 k-points): 4 s on 16 vCPUs (AMD EPYC).", "r²SCAN single point with band energies, 3 runs (10 atoms, 50 k-points): from 8 s (bands at 26 k-points) to 27 s (bands at 64 k-points) on 4 vCPUs, summing to 51 s.", "r²SCAN+SOC single point with band energies (10 atoms, 50 k-points, with a search for the band edges over many further k-points): 10 s on 16 vCPUs (AMD EPYC).", "Together these used 15 vCPU-minutes.", "Of these, the runs added for a study of the band edges with spin–orbit coupling (methods run: r²SCAN, r²SCAN+SOC) used 7.5 vCPU-minutes.", "A calculation may also rest on runs that weren't added for it."]}}